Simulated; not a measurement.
{"formula": "NiPd4", "space_group": "R-3m", "property": "relaxed structure and formation energy", "method": {"name": "r²SCAN", "program": "dft", "known_error": "On magnetic metals in our tests, it missed measured formation enthalpies by 0.08 eV per atom and volumes by 2% on average. Its competing phases and elements may have used one too. Put on one zero, their energies agreed within 0.13 meV per atom in nine of ten, but about one magnetic run in fifty ended in another state."}, "notes": ["A learned potential took the relaxation's first steps, and DFT finished it. No distortion of lower symmetry was looked for, except any that an order of spins or orbitals brings, so the crystal may be unstable against one.", "The hull is built from a list of measured and predicted phases of these elements, in the same method. Most of those were relaxed by a learned potential and then loosely by DFT, which in a few left the potential's cell as it was.", "In our tests the cohesive energies of 22 transition metals missed by 0.4 eV per atom on average, and a compound carries its elements' errors in proportion.", "The states at the Fermi level are averaged over about 0.1 eV.", "A label such as Pd1 counts that element's sites, in the structure's order.", "The formation energy is relative to ferromagnetic fcc Ni and fcc Pd (ferromagnetic in r²SCAN, unlike the real metal; the moments lower it by about 10 meV per atom).", "r²SCAN can give a metal moments that are too large, or that the real one lacks, and can choose the wrong order."], "caution": "Some of these results are doubtful; see the notes after them.", "structure": {"cell": {"a": 2.738, "c": 32.962}, "sites": [["Ni", "3a", 0, 0, 0], ["Pd", "6c", 0, 0, 0.2015], ["Pd", "6c", 0, 0, 0.395]], "relaxed_in": "r²SCAN", "before_relaxation": {"source": "a calculated one from the Alexandria database", "space_group": "R-3m", "cell": {"a": 2.766, "c": 33.262}, "sites": [["Ni", "3a", 0, 0, 0], ["Pd", "6c", 0, 0, 0.2016], ["Pd", "6c", 0, 0, 0.3952]]}}, "values": {"formation_energy_eV_per_atom": -0.011, "energy_above_hull_meV_per_atom": 7, "cohesive_energy_eV_per_atom": 4.22, "band_gap_eV": 0.0, "states_at_fermi_level_per_eV_per_atom": 0.79, "unenhanced_sommerfeld_coefficient_mJ_per_K2_per_mol_of_atoms": 1.86, "density_g_per_cm3": 11.28, "volume_Å3_per_atom": 14.27, "magnetic_order": "ferromagnetic", "kind_of_order_is_decided_in_this_method": false, "net_moment_μB_per_formula_unit": 2.33, "dimensions_of_bonding": 3, "is_polar": false, "nearest_neighbours_Å": {"Ni–Pd": 2.57, "Pd–Pd": 2.74}, "neighbours": {"Ni": "6 Pd at 2.57 Å and 6 Ni at 2.74 Å [cuboctahedron]", "Pd1": "12 Pd (6 at 2.74, 3 at 2.79 and 3 at 2.80 Å) [cuboctahedron]", "Pd2": "3 Ni at 2.57 Å and 9 Pd (6 at 2.74 and 3 at 2.80 Å) [cuboctahedron]"}, "lowest_mixture_of_other_formulas": [{"formula": "NiPd3", "space_group": "P4/mmm", "share_of_atoms": 0.8, "formation_energy_eV_per_atom": -0.023, "structure_is_by_analogy": true}, {"formula": "Pd", "share_of_atoms": 0.2}], "energy_above_that_mixture_meV_per_atom": 7}, "notes_on_the_results": {"notes": ["Another structure of this formula, one from Alexandria in space group I4/mmm, lies 5 meV per atom below the crystal. That structure has a formation energy of −0.016 eV per atom and 14.2 Å³ per atom, and is listed with 5 atoms in its primitive cell. On its own mesh of k-points, that structure's gap is zero in r²SCAN.", "The magnetic order is undecided, since the lowest states are too close to rank with confidence."]}, "run_times": {"relaxation_and_ground_state": ["The learned potential PET-OMat, first guess at the structure, which DFT may not use (5 atoms): 9 s on 4 vCPUs (Intel Xeon).", "r²SCAN single point, 9 runs: from 9 s (5 atoms, 675 k-points, light settings) to 30 s (5 atoms, 1,600 k-points, spin-polarised) on 4 vCPUs (AMD EPYC), summing to 3.0 min.", "r²SCAN single point, 5 runs (spin-polarised): from 17 s (10 atoms, 800 k-points) to 97 s (20 atoms, 400 k-points, light settings) on 16 vCPUs (AMD EPYC), summing to 3.5 min.", "r²SCAN relaxation, 3 runs (spin-polarised, 4 steps): from 10 s (5 atoms, 675 k-points) to 47 s (20 atoms, 400 k-points) on 16 vCPUs, summing to 99 s.", "r²SCAN single point (5 atoms, 675 k-points, spin-polarised, light settings): 3.3 min on 4 vCPUs (AMD EPYC).", "r²SCAN single point, 2 runs (10 atoms, 392 k-points, spin-polarised, light settings): 20 to 73 s each on 16 vCPUs (AMD EPYC).", "r²SCAN single point with band energies (5 atoms, 1,600 k-points, bands at 315 k-points, spin-polarised): 16 s on 16 vCPUs (AMD EPYC).", "Together these used 2.3 vCPU-hours."]}}